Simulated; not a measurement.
{"what": "Modifying a surface, as before an etch: added Cl, on bare Pd(111)", "coverage": "4 Cl atoms in the cell, which is 5.1 per nm², or 1/3 for each (1×1) cell of the unreconstructed face", "series": "The coverage changes, through 1, 3, 4, 6, 9 and 12 in the cell.", "method": "Plane-wave PAW DFT in our DFT code, with a smooth cutoff centred on 570 eV, a shifted 4×4 mesh, a dipole correction, and Gaussian smearing of 0.2 eV, extrapolated to zero. Slabs and gases were relaxed in r²SCAN+rVV10. RPBE and rev-vdW-DF2 are single points on the r²SCAN+rVV10 structures and lattice, and of those only rev-vdW-DF2 has dispersion. The cell keeps the untreated lattice, so a modified layer can be strained. Energies have no zero-point, thermal or spin–orbit terms, and none is a barrier. Each slab's energy had a search for lower electronic states, spin-polarised ones included. Each gas is the lowest of a few shapes, in each functional's own lowest spin, which needn't be the measured ground state.", "starting_surface": "Pd₆₀, over 78.6 Å². The slab was cut from the bulk crystal, with 5 atomic layers. The lowest 2 are held at the bulk's places.", "search": "Basin hopping with short anneals, on the learned potentials PET-MAD-XS and PET-MAD-S (1.6), which have no spin, tried 9,392 structures, with the added atoms on the surface, in its bonds and beneath it. The lowest structures with other added elements were also tried here, first on a learned potential. The surface's own atoms could move, but none was added or lost. A structure didn't count if a molecule had come off, if two like added atoms had bonded, if one lay among the held atoms, or if it stood over 6 Å above the starting top. DFT calculated 13 of them and relaxed 3, with PET-MAD-S choosing the optimiser's steps. The lowest in this cell needn't be the real surface's form, nor one that it can reach.", "known_errors": "This kind's check against measurements passed for structures, and missed for energies and levels. In r²SCAN+rVV10, 25 bond lengths of adatoms on metals, Si and Ge were off by a mean 1.3% (0.03 Å), and the commonest site was right in all 30 layers, though for I on Ni(100) the lowest structure was a rebuilt one, and not the measured overlayer. It overbound H, O, Cl and I on metals by a mean 12% of the bond to the free atom (0.41 eV in 14 cases, against a mark of 8%), and by 28% in the four with a halogen. On those 14, rev-vdW-DF2 erred by 12% and RPBE by 5%. They take the lowest calculated coverage, which can be below the measured one. In r²SCAN+rVV10, eight changes of a work function, ionisation energy or electron affinity were off by a mean 38% (0.51 eV, against a mark of 25%), and 11 of 12 measured signs were right. The largest error was 87% (2.6 eV), for O on diamond, where the search found a rebuilt layer that the real surface needn't have. Against nine measured enthalpies of reactions among main-group gases, the bare electronic energies were off by a mean 2% (0.16 eV) in r²SCAN+rVV10, 8% in RPBE, 5% in rev-vdW-DF2 and 2% in HSE06. Against four of tungsten's fluorides, which also lack spin–orbit coupling, r²SCAN+rVV10 overbound by a mean 7% (0.9 eV). Removal energies haven't been checked against measurements, and aren't etch rates. They can jump by several eV between coverages, with how well the hole heals. Of about 1,600 whose remaining atoms another calculation also reached, a fifth were over 10% lower with the rest in its lowest known form. RPBE's removal energies can be far below the others'. In one test each on Si, TiN and HfO₂, relaxing the slabs in RPBE at its own volume raised them by 1, 5 and 19% (up to 0.65 eV), which closed under a fifth of that difference. A second search, twice as hard and from another seed, ended over 0.05 eV a cell above or below the first in 3 of 78 plain overlayers, and in 33 of 76 rebuilt layers. Those 33 differed by a median 3% of the mean reaction energy (0.04 eV), and four by over 10%. On the same structures and one k-point, VASP differed from our DFT code by a mean 0.7% in both 173 reaction energies (0.01 eV) and 100 removal energies (0.03 eV).", "doubts": ["Some of these results are doubtful; see the notes after them."], "lowest_structure_in_r²SCAN+rVV10": "The added atoms lie on the surface, and break none of its back bonds.", "reaction_energies_eV (negative is downhill)": [{"reaction": "1/2 Cl₂(g) → Cl(surface)", "mean_from_the_starting_surface": {"r²SCAN+rVV10": -2.06, "RPBE": -1.23, "rev-vdW-DF2": -1.78}, "methods_on_its_sign": "they agree", "mean_from_3_to_4_in_the_cell": {"r²SCAN+rVV10": -1.91, "RPBE": -1.11, "rev-vdW-DF2": -1.7}}, {"reaction": "Cl(g) → Cl(surface)", "mean_from_the_starting_surface": {"r²SCAN+rVV10": -3.37, "RPBE": -2.53, "rev-vdW-DF2": -3.2}, "methods_on_its_sign": "they agree"}, {"reaction": "HCl(g) → Cl(surface) + 1/2 H₂(g)", "mean_from_the_starting_surface": {"r²SCAN+rVV10": -1.1, "RPBE": -0.33, "rev-vdW-DF2": -0.92}, "methods_on_its_sign": "they agree"}], "taking_off_an_atom": {"about": "The energy to take one atom of the surface into the gas, alone or with ligands from within 5 Å. PET-MAD-S ranked up to 12 unlike atoms that have enough within that reach, mostly with only their own and the nearest others, and DFT relaxed what the easiest of those left behind. That had no further search, so each value is an upper bound on its reaction's energy in this cell. A lone atom was taken from a modified site. Bonds and moves are net changes, since a like atom can drop into the hole. Only these products were tried.", "from_this_surface": [{"leaves_as": "Pd(g)", "its_unpaired_electrons_in_r²SCAN+rVV10": 0, "energy_eV": {"r²SCAN+rVV10": 5.14, "RPBE": 3.38, "rev-vdW-DF2": 4.58}, "methods_on_the_sign": "they agree", "bonds_cut": {"Pd–Pd": 9, "Pd–Cl": 1}, "atoms_tried": 1, "largest_move_of_the_rest_Å": 0.23, "doubts": ["Some of these results are doubtful; see the notes after them."], "notes_on_the_results": {"doubts": ["It's magnetic in r²SCAN+rVV10 (23.1 μB over all atoms) but hardly or not at all in RPBE, so that may be r²SCAN's known excess of magnetism.", "In r²SCAN+rVV10 the program warned of: unconfirmed state.", "In RPBE the program warned of: unconfirmed state.", "In rev-vdW-DF2 the program warned of: unconfirmed state."]}}, {"leaves_as": "PdCl₂(g)", "its_unpaired_electrons_in_r²SCAN+rVV10": 2, "energy_eV": {"r²SCAN+rVV10": 5.89, "RPBE": 3.31, "rev-vdW-DF2": 5.26}, "methods_on_the_sign": "they agree", "bonds_cut": {"Pd–Pd": 9, "Pd–Cl": 5}, "its_ligands": "It had 1 of its 2 ligands, and took 1 from other atoms.", "atoms_tried": 1, "largest_move_of_the_rest_Å": 0.11, "doubts": ["Some of these results are doubtful; see the notes after them."], "notes_on_the_results": {"doubts": ["It's magnetic in r²SCAN+rVV10 (23.2 μB over all atoms) but hardly or not at all in RPBE, so that may be r²SCAN's known excess of magnetism.", "In r²SCAN+rVV10 the program warned of: unconfirmed state.", "In RPBE the program warned of: unconfirmed state.", "In rev-vdW-DF2 the program warned of: unconfirmed state."]}}], "from_the_starting_surface": [{"leaves_as": "Pd(g)", "its_unpaired_electrons_in_r²SCAN+rVV10": 0, "energy_eV": {"r²SCAN+rVV10": 5.48, "RPBE": 3.9, "rev-vdW-DF2": 4.99}, "methods_on_the_sign": "they agree", "bonds_cut": {"Pd–Pd": 9}, "atoms_tried": 1, "largest_move_of_the_rest_Å": 0.06, "doubts": ["Some of these results are doubtful; see the notes after them."], "notes_on_the_results": {"doubts": ["It's magnetic in r²SCAN+rVV10 (23.8 μB over all atoms) but hardly or not at all in RPBE, so that may be r²SCAN's known excess of magnetism.", "In r²SCAN+rVV10 the program warned of: unconfirmed state.", "In RPBE the program warned of: unconfirmed state.", "In rev-vdW-DF2 the program warned of: unconfirmed state."]}}]}, "the_modified_layer": {"about": "All in r²SCAN+rVV10, as means over each group. For the surface's own atoms, two numbers are the values before and after the modification. Bonds are judged by distance. A back bond joins two of the starting surface's atoms, other than H and terminal groups, and counts as broken once it's 25% longer or another atom has gone into it. ICOHP (more negative for a stronger covalent bond, and not a bond energy) and the bond order ICOBI come from our DFT code's own, still provisional projection, and compare only between bonds of the same elements. Bader's charges are left out where their basins are in doubt. Löwdin's depend on the projection, and show only trends.", "added_atoms": [{"atoms": "4 Cl, bonded to 3 Pd, in an fcc hollow", "height_over_those_Å": 1.84, "Bader_charge_e": -0.4, "Löwdin_charge_e": -0.28, "Cl–Pd": {"length_Å": 2.455, "ICOHP_eV": -1.58, "ICOBI": 0.24}}], "lowest_and_highest_added_atom_over_the_starting_top_Å": [1.84, 1.84], "mean_distance_to_the_nearest_like_added_atom_Å": {"Cl": 4.76}, "the_surface's_atoms": [{"atoms": "12 Pd, bonded to 1 Cl of the added atoms", "rise_Å": 0.0, "Bader_charge_e": [-0.04, 0.12], "change_of_Löwdin_charge_e": 0.14, "size_of_the_Hirshfeld_moment_μB": [0.35, 0.39], "back_bonds_an_atom": {"before": 9.0, "kept": 9.0}, "kept_back_bonds": {"to": "Pd", "length_Å": [2.754, 2.751], "ICOHP_eV": [-0.91, -0.84], "ICOBI": [0.171, 0.149]}}], "broken_back_bonds_in_the_cell": 0, "the_cell's_net_and_summed_absolute_moments_μB": {"before": [24.22, 24.2], "after": [24.02, 24.0]}}, "levels_eV": {"work_function_before_and_after": {"r²SCAN+rVV10": [5.26, 5.76], "RPBE": [5.03, 5.47], "rev-vdW-DF2": [5.5, 5.77]}, "its_change": {"r²SCAN+rVV10": 0.51, "RPBE": 0.44, "rev-vdW-DF2": 0.27}}, "other_structures": {"others_that_r²SCAN+rVV10_relaxed_to_within_0.01_to_0.2_eV_a_cell": 1, "some_with_other_sites_or_bonds (which needn't be the next lowest)": [{"r²SCAN+rVV10_energy_above_this_one_eV_a_cell": 0.38, "added_atoms": "4 Cl bonded to 3 Pd. Broken bonds of the surface's own: 12. New ones: 12."}]}, "structure": {"about": "Relaxed in r²SCAN+rVV10, in Cartesian Å, and without its 36 deepest atoms.", "cell": [[9.529, 0.0, 0.0], [-4.765, 8.253, 0.0], [0.0, 0.0, 28.0]], "added": ["Cl 4.77 2.75 12.82", "Cl 0.00 2.75 12.82", "Cl 2.38 6.88 12.82", "Cl -2.38 6.88 12.82"], "others": ["Pd 8.72 1.35 10.98", "Pd 6.34 5.47 10.98", "Pd 1.57 5.47 10.98", "Pd 3.95 1.35 10.98", "Pd 1.57 0.03 10.98", "Pd -0.81 4.15 10.98", "Pd -0.76 6.88 10.98", "Pd 1.62 2.75 10.98", "Pd 6.34 0.03 10.98", "Pd 3.95 4.15 10.98", "Pd 4.00 6.88 10.98", "Pd 6.39 2.75 10.98", "Pd 5.55 6.88 8.74", "Pd 0.80 1.37 8.74", "Pd 7.93 2.75 8.74", "Pd 3.18 0.01 8.74", "Pd 0.80 4.13 8.74", "Pd 0.78 6.88 8.74", "Pd 3.17 2.75 8.74", "Pd 7.95 0.01 8.74", "Pd 5.56 4.13 8.74", "Pd -1.58 5.49 8.74", "Pd 5.56 1.37 8.74", "Pd 3.18 5.49 8.74"]}, "notes_on_the_results": {"doubts": ["It's magnetic in r²SCAN+rVV10 (24.0 μB over all atoms) but hardly or not at all in RPBE, so that may be r²SCAN's known excess of magnetism.", "In r²SCAN+rVV10 the program warned of: unconfirmed state.", "In RPBE the program warned of: unconfirmed state.", "In rev-vdW-DF2 the program warned of: unconfirmed state.", "Of the starting surface: It's magnetic in r²SCAN+rVV10 (24.2 μB over all atoms) but hardly or not at all in RPBE, so that may be r²SCAN's known excess of magnetism."]}, "run_times": ["r²SCAN+rVV10 relaxation of the starting surface in our DFT code, with other functionals' single points (60 atoms): 1,795 s on 16 vCPUs (AMD EPYC).", "r²SCAN+rVV10 relaxations of a gas in our DFT code, with other functionals' single points, 6 runs (1 to 3 atoms): 29 to 2,171 s each on 8 vCPUs (AMD EPYC).", "relaxations with the treatment undone, on the learned potential PET-MAD-S (1.6): 26 s on 32 vCPUs (Intel Xeon 6975P-C).", "r²SCAN+rVV10 relaxations of the surfaces that products leave behind, in our DFT code, with other functionals' single points, 2 runs (59 to 63 atoms): 1,076 to 1,951 s each on 32 vCPUs (AMD EPYC).", "basin hopping on the learned potentials PET-MAD-XS and PET-MAD-S (1.6), 2 runs (64 atoms): 683 to 760 s each on 16 vCPUs (AMD EPYC, Intel Xeon).", "r²SCAN+rVV10 relaxations of a coverage's candidates in our DFT code, with other functionals' single points (64 atoms): 3,470 s on 32 vCPUs (AMD EPYC).", "relaxations with a learned potential, and not DFT, 3 runs (64 atoms): 1 s each on one shared H100."]}